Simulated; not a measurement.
{"formula": "K2AgSrCl5", "space_group": "Cmc2_1", "property": "refractive index and optical absorption", "method": {"name": "r²SCAN+rVV10 by independent particles, moved to HSE06's gap, without excitons, local fields, phonons or spin–orbit coupling", "program": "dft", "known_error": "In our tests on 54 crystals with direct gaps over 1.2 eV, it missed the refractive index measured below the gap by 3% on average, while Abbe numbers were about a quarter too high, and absorption near the edge was often only half the measured."}, "notes": ["The onsets rest on HSE06's gap, which is too narrow in such halides, and leave out excitons, which lower a real edge and so take back part of that error. In our tests on five, that gap lay from 1.5 eV under the measured edge of absorption to 0.3 above it.", "The remaining notes are on the crystal's structure and ground state.", "r²SCAN+rVV10 puts Cu's and Ag's filled d levels too high, so such a compound's gap is typically 1 to 2 eV too narrow, and can close."], "caution": "Some of these results are doubtful; see the notes after them.", "structure": {"cell": {"a": 4.28, "b": 17.983, "c": 12.87}, "sites": [["K", "4a", 0, 0.1083, 0], ["K", "4a", 0, 0.1236, 0.3797], ["Ag", "4a", 0, 0.4805, 0.2235], ["Sr", "4a", 0, 0.206, 0.6781], ["Cl", "4a", 0, 0.0509, 0.6268], ["Cl", "4a", 0, 0.2869, 0.0271], ["Cl", "4a", 0, 0.305, 0.3272], ["Cl", "4a", 0, 0.3643, 0.6857], ["Cl", "4a", 0, 0.499, 0.9148]], "relaxed_in": "r²SCAN+rVV10", "starting_structure": "a calculated one from the Alexandria database"}, "values": {"refractive_index_at_long_wavelengths": 1.68, "electronic_permittivity": 2.82, "refractive_index_at_589_nm": 1.7, "refractive_index_at_589_nm_by_polarisation": {"along a": 1.71, "along b": 1.7, "along c": 1.7}, "birefringence_at_long_wavelengths": 0.013, "birefringence_at_589_nm": 0.015, "abbe_number": 43, "onset_of_direct_absorption_at_1_per_μm_eV": 4.65, "onset_above_band_gap_eV": 0.1, "onset_of_direct_absorption_at_10_per_μm_eV": 6.8, "direct_absorption_at_589_nm_per_μm": 0, "efficiency_of_an_ideal_solar_cell_0.5_μm_thick_by_direct_absorption_percent": 0.0}, "ground_state": {"method": "r²SCAN+rVV10", "program": "dft", "energy_above_hull_meV_per_atom": 27, "magnetic_order": "none"}, "notes_on_the_results": {"notes": ["Every transition is moved up by 1.02 eV, which makes the least direct gap 4.55 eV, as in HSE06. That is also its band gap.", "The transition across r²SCAN+rVV10's least direct gap, at Γ, is weak: its Kane energy 2|p|²/m is 0.93 eV, as a mean over polarisations (2.8 along a, 0.00 along b and 0.00 along c). The first transition at that point whose mean Kane energy is 1 eV or more lies 1.65 eV higher.", "Some polarisation reaches 1 per μm at 4.57 eV, and at 5.46 eV all of them do, a spread of 0.90 eV. By axis, it is first reached at 4.57 eV along a, 5.46 eV along b and 4.76 eV along c.", "Up to 12 eV, the mean ε₂, smoothed by 0.1 eV, has a peak of 3.8 at 9.8 eV.", "Spin–orbit coupling, which is left out, narrows the band gap by 0.06 eV, and may move the onsets by as much."]}, "run_times": {"this_property": ["HSE06 single point with band energies (18 atoms, 12 k-points, bands at 3 k-points): 46 s on 16 vCPUs (Intel Xeon).", "r²SCAN+rVV10 single point with independent-particle optics (18 atoms, 40 k-points, 20-point k-mesh for the optics, 181 bands, k·p interpolation between the k-points): 3.8 min on 4 vCPUs (Intel Xeon).", "r²SCAN+rVV10 single point with independent-particle optics (18 atoms, 40 k-points, 1 k-point for the optics, 54 empty bands): 45 s on 4 vCPUs (AMD EPYC).", "Together these used 30 vCPU-minutes."]}}